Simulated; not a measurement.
{"material": "amorphous SiO₂/largely crystalline HfO₂ with an oxide layer of 75% Na and 25% Li", "family": "dipole layers between amorphous silica and largely crystalline hafnia", "design": {"dopant": "Li", "codopant": "Na", "share": 75}, "added_cations_1e14_per_cm2": {"Li": 1.81, "Na": 5.44}, "method": "Learned potentials made this structure. NEP89 quenched the two films, and PET-MAD relaxed them, and then, with every mass set to 25 u, melted the middle of the stack at 5000 K, held it at 3200 K for 4.5 ps, cooled it to 1400 K in 9 ps and then to 100 K, and relaxed it. r²SCAN at 500 eV (PAW, Γ point, dipole correction) then relaxed it for up to 12 steps, towards 0.12 eV/Å. Atoms tagged 0 stayed where the potentials put them, and those tagged 2 moved as one body. The undoped stacks' and crystalline oxides' values were calculated beforehand in the DFT code, with the same PAW files. A threshold shift is the vacuum step of a blank, which is the same stack with a layer of HfO₂, less this stack's.", "check_against_measurements": "This method missed its check: for six elements, differences between mean shifts were 0.32 V off, where 0.25 was allowed and predicting no change gives 0.44. That supports a large change's direction, and not its size. The other quantities are unchecked. No measured shift was compared for Li. No measured shift was compared for Na.", "limits": "There is no silicon channel, gate metal or fixed charge, and the layer was put at the interface by hand. The potentials have no explicit long-range electrostatics. PET-MAD's energies favour large dipoles more than r²SCAN's do, so it probably exaggerates differences between layers. The slab's free faces can set its gap. The melt's height is fixed by an assumed volume for each oxide, which the added thickness mostly repeats.", "note": "This is one small glass. Its step scatters from glass to glass by 0.6 to 1.2 V, depending on the layer, so only the mean of many is a prediction. A state's shares are as the DFT code divides it among the atoms, and another division would give other shares.", "zero_of_the_shifts": "The blank only adds HfO₂ to HfO₂, which should shift nothing, yet its vacuum step lies 0.26 ± 0.05 V from that of the stack with no layer, for an unknown cause. So the zero of these shifts is unsure by about that much, and those from the blank were mostly more negative than the measured ones.", "threshold_shift_of_all_cells_V": {"mean": -1.454, "standard_error": 0.088, "cells": 125, "mean_from_the_stack_with_no_layer": -1.189}, "r2SCAN": {"vacuum_step_hafnia_less_silica_eV": -1.327, "slab_gap_eV": 3.736, "highest_filled_state_shares": {"O": 0.93, "Si": 0.04, "Hf": 0.0, "Na": 0.01, "Li": 0.01}, "lowest_empty_state_shares": {"O": 0.4, "Si": 0.0, "Hf": 0.6, "Na": 0.0, "Li": 0.0}, "threshold_shift_V": 0.377, "largest_force_left_eV_per_angstrom": 0.101, "dopants": {"Li": {"effective_coordination_number": 2.65, "oxygen_bond_angstrom": 1.845, "share_of_its_oxygens_on_Si": 1.0, "share_of_its_oxygens_on_Hf": 0.0}, "Na": {"effective_coordination_number": 3.92, "oxygen_bond_angstrom": 2.352, "share_of_its_oxygens_on_Si": 0.77, "share_of_its_oxygens_on_Hf": 0.54}}, "Si_O_Si_bridges": 40, "oxygens_on_one_Si": 16, "O_O_bonds": 0}, "structure_from_the_learned_potentials": {"cell_angstrom": [10.5, 10.5, 28.0], "elements": "O O O O Si O O Si O O O Si O O Si O O Si O O O O O O O O O O Si O Si O Si O O Si O Si O O O O Si O Si O O Si O O Si Si Si O O Si O O O O O Si Si O Si Si O Si Si Si O O O O O O O O O O Hf Hf Hf Hf Hf O Hf O O Hf Hf O O O O O O O O Hf O O O Hf Hf O Hf O O Hf Hf O Hf O O Hf O O O O O O Hf O O Hf Hf Hf O O Hf Hf Hf O Hf O O O O O O O O O Na Na O Li Na Li O O O Na Na Na", "tags": "010000101011000010001100101101100111011101101010101010001111111000110110212121212221211122121222221122121221111222212111122112112111222211111221111111111111", "positions_angstrom": [[1.927, 1.31, 7.715], [5.938, 7.216, 11.98], [3.949, 4.829, 5.944], [0.362, 1.265, 5.594], [1.901, 1.433, 6.082], [4.692, 8.739, 5.46], [2.449, 4.564, 15.012], [2.369, 4.428, 6.074], [10.14, 10.144, 12.089], [0.579, 6.617, 7.518], [9.672, 8.178, 10.408], [1.83, 4.849, 13.528], [9.398, 4.539, 7.295], [5.057, 4.369, 8.144], [8.849, 8.543, 6.139], [2.846, 0.21, 5.568], [2.315, 6.472, 13.169], [0.757, 1.27, 8.831], [10.086, 7.746, 5.418], [2.122, 8.178, 5.939], [1.606, 1.255, 12.458], [6.028, 4.816, 15.149], [7.41, 8.107, 5.506], [7.438, 3.297, 8.52], [5.775, 2.628, 10.146], [5.612, 6.641, 6.753], [6.997, 3.33, 13.225], [8.64, 4.041, 15.229], [5.364, 5.053, 6.714], [7.78, 5.905, 13.489], [2.918, 2.276, 12.375], [6.166, 9.104, 7.578], [8.04, 3.655, 7.043], [2.057, 9.086, 12.104], [0.212, 5.274, 9.597], [8.438, 8.545, 9.271], [9.86, 1.13, 8.027], [9.533, 8.64, 11.961], [3.539, 1.753, 10.958], [0.456, 2.412, 9.872], [2.357, 2.89, 5.52], [8.109, 8.409, 12.671], [6.082, 6.904, 10.354], [6.804, 4.389, 6.232], [1.169, 10.453, 11.558], [1.598, 4.3, 7.529], [4.931, 7.887, 9.648], [5.981, 8.136, 6.27], [5.81, 0.724, 11.914], [1.528, 5.65, 5.319], [5.05, 1.269, 10.614], [9.491, 1.085, 6.44], [6.103, 3.934, 9.292], [8.904, 10.156, 5.988], [3.611, 9.394, 7.766], [0.962, 7.053, 6.0], [3.974, 2.113, 13.557], [7.923, 9.967, 9.616], [7.455, 7.292, 9.668], [1.195, 10.482, 9.922], [6.072, 5.267, 10.235], [7.02, 7.337, 13.239], [1.608, 7.962, 13.287], [8.875, 8.168, 7.714], [4.966, 9.235, 8.657], [0.256, 5.11, 8.033], [0.284, 4.625, 13.314], [7.365, 4.467, 14.305], [3.306, 9.262, 6.166], [7.678, 1.253, 15.781], [5.0, 0.086, 9.524], [8.444, 2.309, 6.22], [2.482, 6.578, 22.619], [7.294, 3.175, 18.16], [2.478, 1.329, 22.622], [5.344, 10.339, 14.572], [5.98, 9.018, 22.678], [0.526, 5.08, 17.091], [4.227, 1.368, 20.668], [2.151, 7.836, 18.059], [9.481, 5.207, 21.148], [4.23, 2.622, 22.252], [0.731, 7.87, 22.249], [9.16, 3.98, 17.326], [7.729, 7.871, 22.249], [7.327, 10.433, 16.755], [0.584, 6.538, 18.539], [6.004, 0.519, 19.028], [7.729, 1.371, 20.667], [0.73, 2.62, 22.25], [7.917, 1.313, 18.588], [2.481, 9.019, 22.681], [0.024, 7.684, 12.905], [0.732, 4.092, 20.861], [0.726, 1.37, 20.666], [2.481, 3.77, 22.679], [9.479, 6.575, 22.62], [7.727, 6.62, 20.665], [9.439, 0.042, 19.025], [0.658, 1.179, 18.483], [5.978, 6.577, 22.619], [9.48, 3.766, 22.673], [9.483, 7.676, 18.069], [2.483, 10.457, 21.153], [5.686, 9.179, 16.092], [5.98, 1.328, 22.622], [5.98, 5.207, 21.148], [9.709, 2.621, 18.77], [9.399, 5.334, 19.073], [7.723, 6.784, 18.556], [4.201, 1.218, 18.488], [7.73, 9.344, 20.862], [5.98, 10.457, 21.152], [9.481, 9.015, 22.673], [5.981, 3.769, 22.676], [5.919, 1.623, 13.734], [4.228, 6.618, 20.662], [7.919, 0.928, 14.25], [6.352, 2.235, 15.834], [4.304, 3.03, 17.699], [5.859, 5.511, 18.965], [4.23, 4.092, 20.862], [4.23, 7.869, 22.25], [1.889, 8.581, 14.742], [0.881, 10.356, 16.945], [7.731, 2.622, 22.25], [2.436, 9.21, 16.618], [5.922, 4.181, 17.07], [4.23, 9.342, 20.863], [4.218, 5.436, 16.962], [2.472, 4.256, 17.062], [4.298, 6.837, 18.33], [9.482, 10.457, 21.15], [0.734, 9.343, 20.863], [2.481, 5.206, 21.149], [7.73, 4.093, 20.86], [2.485, 0.309, 19.083], [7.7, 5.47, 17.116], [4.131, 7.93, 16.442], [6.142, 7.953, 18.003], [8.947, 1.8, 16.637], [9.48, 1.325, 22.622], [0.729, 6.618, 20.665], [2.485, 3.853, 12.349], [1.128, 7.376, 9.636], [4.299, 6.234, 14.827], [6.281, 7.833, 14.568], [0.692, 3.968, 10.733], [9.708, 2.519, 13.759], [9.67, 5.967, 13.442], [1.744, 2.514, 17.501], [2.481, 5.393, 18.912], [4.093, 10.402, 16.964], [8.456, 1.56, 9.868], [4.699, 9.292, 12.628], [9.407, 9.455, 16.838]]}, "structure_after_r2SCAN": {"cell_angstrom": [10.5, 10.5, 28.0], "elements": "O O O O Si O O Si O O O Si O O Si O O Si O O O O O O O O O O Si O Si O Si O O Si O Si O O O O Si O Si O O Si O O Si Si Si O O Si O O O O O Si Si O Si Si O Si Si Si O O O O O O O O O O Hf Hf Hf Hf Hf O Hf O O Hf Hf O O O O O O O O Hf O O O Hf Hf O Hf O O Hf Hf O Hf O O Hf O O O O O O Hf O O Hf Hf Hf O O Hf Hf Hf O Hf O O O O O O O O O Na Na O Li Na Li O O O Na Na Na", "tags": "010000101011000010001100101101100111011101101010101010001111111000110110212121212221211122121222221122121221111222212111122112112111222211111221111111111111", "positions_angstrom": [[1.927, 1.31, 7.715], [5.86, 7.24, 11.944], [3.949, 4.829, 5.944], [0.362, 1.265, 5.594], [1.901, 1.433, 6.082], [4.692, 8.739, 5.46], [2.352, 4.381, 14.631], [2.369, 4.428, 6.074], [10.146, 10.099, 12.034], [0.579, 6.617, 7.518], [9.668, 8.141, 10.337], [1.8, 4.742, 13.155], [9.398, 4.539, 7.295], [5.057, 4.369, 8.144], [8.849, 8.543, 6.139], [2.846, 0.21, 5.568], [2.27, 6.375, 12.879], [0.757, 1.27, 8.831], [10.086, 7.746, 5.418], [2.122, 8.178, 5.939], [1.628, 1.175, 12.345], [5.951, 4.66, 14.629], [7.41, 8.107, 5.506], [7.438, 3.297, 8.52], [5.702, 2.695, 10.147], [5.612, 6.641, 6.753], [7.037, 3.206, 12.742], [8.61, 3.924, 14.761], [5.364, 5.053, 6.714], [7.767, 5.837, 13.141], [2.907, 2.207, 12.132], [6.166, 9.104, 7.578], [8.04, 3.655, 7.043], [2.021, 8.984, 11.922], [0.205, 5.278, 9.593], [8.433, 8.557, 9.248], [9.86, 1.13, 8.027], [9.504, 8.617, 11.876], [3.477, 1.624, 10.725], [0.442, 2.367, 9.919], [2.357, 2.89, 5.52], [8.079, 8.403, 12.577], [6.053, 6.926, 10.331], [6.804, 4.389, 6.232], [1.154, 10.387, 11.454], [1.598, 4.3, 7.529], [4.89, 7.944, 9.687], [5.981, 8.136, 6.27], [5.781, 0.591, 11.634], [1.528, 5.65, 5.319], [5.021, 1.271, 10.414], [9.491, 1.085, 6.44], [6.109, 3.958, 9.286], [8.904, 10.156, 5.988], [3.611, 9.394, 7.766], [0.962, 7.053, 6.0], [3.996, 2.081, 13.29], [7.952, 9.978, 9.635], [7.413, 7.33, 9.64], [1.166, 10.425, 9.828], [6.065, 5.3, 10.213], [7.023, 7.297, 13.125], [1.569, 7.855, 13.093], [8.875, 8.168, 7.714], [4.966, 9.235, 8.657], [0.256, 5.11, 8.033], [0.273, 4.499, 12.818], [7.335, 4.348, 13.837], [3.306, 9.262, 6.166], [7.753, 1.14, 15.31], [5.068, 0.201, 9.25], [8.444, 2.309, 6.22], [2.336, 6.414, 22.094], [7.252, 3.094, 17.666], [2.332, 1.164, 22.096], [5.375, 10.199, 14.174], [5.834, 8.854, 22.152], [0.476, 4.86, 16.647], [4.081, 1.204, 20.142], [2.062, 7.675, 17.709], [9.334, 5.042, 20.622], [4.084, 2.457, 21.726], [0.585, 7.706, 21.724], [9.084, 3.87, 16.838], [7.583, 7.707, 21.724], [7.348, 10.351, 16.308], [0.484, 6.372, 18.034], [5.827, 0.448, 18.472], [7.583, 1.206, 20.141], [0.584, 2.456, 21.725], [7.765, 1.2, 18.086], [2.334, 8.854, 22.156], [-0.028, 7.604, 12.783], [0.585, 3.928, 20.336], [0.58, 1.205, 20.14], [2.334, 3.605, 22.154], [9.332, 6.411, 22.094], [7.581, 6.456, 20.139], [9.29, -0.081, 18.517], [0.496, 1.044, 17.976], [5.832, 6.413, 22.094], [9.334, 3.602, 22.147], [9.422, 7.532, 17.523], [2.336, 10.292, 20.627], [5.617, 9.169, 15.797], [5.834, 1.164, 22.096], [5.834, 5.043, 20.623], [9.647, 2.527, 18.294], [9.271, 5.216, 18.563], [7.646, 6.68, 18.048], [3.962, 1.185, 17.99], [7.583, 9.179, 20.336], [5.834, 10.293, 20.626], [9.334, 8.851, 22.147], [5.834, 3.604, 22.151], [5.917, 1.527, 13.393], [4.082, 6.454, 20.137], [7.961, 0.805, 13.784], [6.422, 2.116, 15.396], [4.317, 2.96, 17.177], [5.777, 5.375, 18.452], [4.084, 3.927, 20.337], [4.083, 7.705, 21.724], [1.856, 8.436, 14.543], [0.729, 10.306, 16.395], [7.584, 2.457, 21.725], [2.345, 9.184, 16.408], [5.883, 4.118, 16.584], [4.084, 9.177, 20.337], [4.133, 5.362, 16.474], [2.476, 4.095, 16.664], [4.204, 6.737, 17.879], [9.335, 10.292, 20.624], [0.588, 9.179, 20.338], [2.334, 5.042, 20.624], [7.583, 3.929, 20.335], [2.335, -0.034, 18.511], [7.622, 5.395, 16.584], [4.048, 7.916, 16.126], [6.055, 7.872, 17.652], [8.999, 1.707, 16.165], [9.334, 1.16, 22.097], [0.583, 6.453, 20.14], [2.533, 3.789, 12.008], [1.154, 7.362, 9.622], [4.261, 6.2, 14.41], [6.387, 7.699, 14.527], [0.598, 3.968, 10.756], [9.702, 2.384, 13.27], [9.643, 5.826, 13.045], [1.956, 2.3, 17.341], [2.39, 5.221, 18.434], [3.98, 10.425, 16.451], [8.468, 1.562, 9.9], [4.579, 9.242, 12.256], [9.348, 9.249, 16.175]]}, "run_times": ["melt and quench of 2 cells with the learned potential PET-MAD, 64 runs (156 atoms): 2,071 to 7,393 s each on 4 vCPUs (AMD EPYC, Intel Xeon).", "r²SCAN relaxation, 126 runs (156 atoms): 105 to 1,042 s each on 16 vCPUs (AMD EPYC, Intel Xeon).", "HSE06 single point, 4 runs (156 atoms): 309 to 415 s each on 16 vCPUs (AMD EPYC)."]}